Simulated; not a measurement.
{"formula": "Ba2(O2)F2", "space_group": "C2/m", "property": "band gap under pressure", "method": {"name": "r²SCAN, from cells of slightly less and more volume with the shape and atoms relaxed, at 0 K", "program": "dft", "known_error": "In our tests of r²SCAN on nine mostly stiff crystals without moments, the gap's dE/d ln V was on average 1.0 eV from the measured one and its dE/dP 7 meV per GPa, though a soft crystal's error per GPa can be many times that."}, "notes": ["The remaining notes are on the crystal's structure and ground state.", "The gap in r²SCAN is typically 20 to 30% too narrow, by our tests."], "caution": "Some of these results are doubtful; see the notes after them.", "structure": {"cell": {"a": 6.903, "b": 4.712, "c": 6.966, "beta": 93.76}, "sites": [["Ba", "4i", 0.1976, 0, 0.7599], ["O", "4g", 0, 0.342, 0], ["F", "4i", 0.1824, 0, 0.3742]], "relaxed_in": "r²SCAN", "starting_structure": "a calculated one from the Open Quantum Materials Database"}, "values": {"gap_slope_with_pressure_meV_per_GPa": 8.5, "gap_slope_with_log_volume_eV": -0.54, "least_direct_gap_slope_with_log_volume_eV": -0.49, "hydrostatic_bulk_modulus_GPa": 63.3}, "ground_state": {"method": "r²SCAN", "program": "dft", "energy_above_hull_meV_per_atom": 43, "band_gap_eV": 3.45, "magnetic_order": "none"}, "notes_on_the_results": {"notes": ["With 2% less and more volume (steps of 0.02 in ln V), and the shape and atoms relaxed, the pressure changes by +1.32 and −1.21 GPa, which is a bulk modulus of 63.3 GPa. Each 1% of volume changes a by 0.48%, b by 0.23% and c by 0.30%, and the angles too.", "The r²SCAN gap changes by +11 meV when squeezed and by −11 meV when stretched, so dE/d ln V is −0.54 eV and dE/dP is 8.5 meV per GPa.", "The least direct gap changes by +10 meV when squeezed and by −10 meV when stretched, so its dE/d ln V is −0.49 eV and its dE/dP is 7.8 meV per GPa.", "In this method a strain lowers the structure's energy, so it is mechanically unstable, and these results are for it with its symmetry kept.", "A slope of under 1 eV in the volume is within the method's error, so even its sign is unsure.", "The remaining notes are on the crystal's structure and ground state.", "Another structure of this formula, one from OQMD in space group C2/m too but with its atoms arranged differently, lies 25 meV per atom below the crystal."]}, "run_times": {"this_property": ["r²SCAN relaxation in a fixed cell, 9 runs (6 atoms, 360 k-points): from 7 s (2 steps) to 13 s (4 steps) on 16 vCPUs (AMD EPYC), summing to 92 s.", "r²SCAN single point with band energies, 3 runs (6 atoms, 96 k-points): from 12 s to 14 s (both of those: bands at 75 k-points) on 4 vCPUs (AMD EPYC), summing to 40 s.", "Together these used 27 vCPU-minutes."]}}